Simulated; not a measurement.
{"formula": "Pt3Al", "space_group": "I4/mcm", "property": "plasma frequency and Fermi velocity", "method": {"name": "r²SCAN", "program": "The DFT code and BoltzTraP2 26.3.1", "known_error": "In our tests on 28 metals, its plasma frequencies missed the measured ones by 13% in the median and were mostly too high, most of all in the magnets Fe and FeSn, at 1.7 and 2.6 times the measured."}, "notes": ["BoltzTraP2 interpolated the bands from 405 irreducible k-points. The sums over the Fermi surface are at 300 K, without spin–orbit coupling. The plasma frequency is Drude's, unscreened. All electrons are taken to have one mean free path λ, which isn't calculated. Correlations that make electrons heavier are left out."], "structure": {"cell": {"a": 5.469, "c": 7.894}, "sites": [["Pt", "4a", 0, 0, 0.25], ["Pt", "8h", 0.209, 0.709, 0], ["Al", "4b", 0, 0.5, 0.25]], "relaxed_in": "r²SCAN", "starting_structure": "a calculated one from the Materials Project"}, "values": {"plasma_frequency_eV": 4.38, "rms_fermi_velocity_1e5_m_per_s": 4.76, "resistivity_times_mean_free_path_1e-16_ohm_m2": 12.8, "lowest_plasma_frequency_eV": 3.98, "highest_plasma_frequency_eV": 4.56, "resistivity_times_mean_free_path_along_best_axis_1e-16_ohm_m2": 11.8, "resistivity_times_mean_free_path_along_worst_axis_1e-16_ohm_m2": 15.3}, "ground_state": {"method": "r²SCAN", "program": "dft", "energy_above_hull_meV_per_atom": 0, "magnetic_order": "none"}, "notes_on_the_results": {"notes": ["The plasma frequency is 4.56 eV in the ab plane and 3.98 along c, with a root mean square of 4.38.", "The resistivity times λ is 11.8 × 10⁻¹⁶ Ω m² in the ab plane and 15.3 along c, with a harmonic mean of 12.8."]}, "run_times": {"this_property": ["r²SCAN single point with band energies, 2 runs (8 atoms, 7×7×7 k-mesh): 7 s (bands at 66 k-points) and 11 s (bands at 163 k-points) on 4 vCPUs (AMD EPYC).", "r²SCAN single point with band energies, 3 runs (8 atoms, 7×7×7 k-mesh): from 5 s (bands at 320 k-points) to 6 s (bands at 405 k-points) on 16 vCPUs (AMD EPYC), summing to 16 s.", "BoltzTraP2, band interpolation and Boltzmann transport, 3 runs (8 atoms): from 5 s (5 bands, 66 irreducible k-points) to 10 s (6 bands, 405 irreducible k-points) on 4 vCPUs (AMD EPYC), summing to 22 s.", "Together these used 6.9 vCPU-minutes."]}}